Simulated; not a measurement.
{"formula": "ScNiGa2", "space_group": "Cmcm", "property": "thermal expansion", "method": {"name": "the quasi-harmonic approximation to first order (Grüneisen's relation), by finite displacements in r²SCAN", "program": "The DFT code for the forces and stresses, with our own scripts for the phonons and their sums", "known_error": "In our test of r²SCAN on 24 metals, mostly elements, the mean coefficient near 300 K was typically 10% from the measured one, and nine in ten were within 27%, while along an axis r²SCAN and PBEsol differed by up to 7 × 10⁻⁶/K in seven metals, and by 17 in a layered one."}, "notes": ["The phonons are frozen waves at 2 special wavevectors, in supercells of up to 16 atoms, with the crystal pulled and pushed by up to 0.8%.", "The modes and the stiffness are kept as at 0 K, so above 300 K a real crystal's coefficient usually rises further than these do.", "The full quasi-harmonic approximation, which lets the crystal soften as it swells, is no surer than the first order. Here the full approximation takes each frequency as a straight line in the strain. In our test on seven cubic crystals, a fifth to a third of its rise over the first-order value came from that simplification.", "In our test, a finer set of wavevectors typically moved the Grüneisen parameter of a group of modes by under 0.1, but by up to 0.4, and its mean frequency by up to 6%.", "The listed modes are at the volume of 0 K, and their Grüneisen parameters are for pressure from all sides. A single mode's is less sure than a group's, above all at a low frequency.", "In a metal the axes are much less sure than their mean.", "Left out are defects, melting and other changes of phase, and any anharmonicity beyond the modes' shift with strain.", "A mean coefficient is over the directions, and at one temperature unless a range is named. The bulk moduli are Reuss's bound. Those at 0 and 300 K are the static lattice's at those temperatures' volumes, so they have only the softening that comes from swelling. The modes are grouped by frequency, and their Grüneisen parameters are weighted by heat capacity. Those, the thermal pressures and any compliances are at the volume of 0 K with zero-point motion, and the mean coefficient is the thermal pressure over three times the modulus there.", "Wavevectors q are in the reciprocal axes of the conventional cell. After ≡ comes the shortest equivalent one."], "caution": "Some of these results are doubtful; see the notes after them.", "values": {"mean_linear_expansion_at_300_K_1e-6_per_K": 12.4, "expansion_by_axis_at_300_K_1e-6_per_K": {"a": 13.1, "b": 12.0, "c": 12.1}, "thermal_pressure_by_axis_at_300_K_MPa_per_K": {"a": 4.8, "b": 4.0, "c": 4.3}, "compliances_at_0_K_per_TPa": {"S11": 7.08, "S22": 5.91, "S33": 8.6, "S12": -0.99, "S13": -3.92, "S23": -1.57}, "mean_linear_expansion_by_temperature_1e-6_per_K": {"100 K": 7.8, "200 K": 11.4, "300 K": 12.4, "400 K": 12.8, "500 K": 13.0, "700 K": 13.1, "1000 K": 13.3, "1300 K": null}, "mean_linear_expansion_from_300_to_1000_K_1e-6_per_K": 13.0, "fully_quasi_harmonic_expansion_at_300_K_1e-6_per_K": 13.2, "mean_gruneisen_parameter_at_300_K": 1.69, "mean_frequency_by_third_of_the_modes_cm-1": {"lowest": 114, "middle": 179, "highest": 238}, "gruneisen_parameter_by_third_of_the_modes": {"lowest": 1.6, "middle": 1.7, "highest": 1.8}, "part_of_mean_expansion_by_third_of_the_modes_1e-6_per_K": {"lowest": 4.0, "middle": 4.2, "highest": 4.2}, "thermal_pressure_at_300_K_MPa_per_K": 4.3, "zero_point_swelling_percent_of_volume": 0.51, "volume_at_300_K_Å3_per_atom": 15.49, "density_at_300_K_g_per_cm3": 6.52, "static_bulk_modulus_GPa": 118, "bulk_modulus_at_0_K_GPa": 116, "bulk_modulus_at_300_K_GPa": 112, "heat_capacity_at_constant_pressure_at_300_K_J_per_K_mol_atoms": 24.1, "specific_heat_at_300_K_J_per_g_K": 0.396, "electrons_part_of_heat_capacity_J_per_K_mol_atoms": 0.3, "calculated_wavevectors": [{"at": "q = (1, 0, 1/2) ≡ (0, 1, 1/2)", "percent_of_zone": 50.0, "modes_as_cm-1_and_gruneisen_parameter": [[101, 1.1], [101, 1.1], [104, 1.6], [104, 1.6], [118, 1.5], [118, 1.5], [127, 1.8], [127, 1.8], [131, 2.4], [131, 2.4], [180, 1.69], [180, 1.69], [192, 1.88], [192, 1.88], [215, 1.7], [215, 1.7], [218, 1.78], [218, 1.78], [220, 1.78], [220, 1.78], [242, 1.97], [242, 1.97], [263, 1.64], [263, 1.64]]}, {"at": "q = (1/2, 1/2, 1/2)", "percent_of_zone": 50.0, "modes_as_cm-1_and_gruneisen_parameter": [[102, 1.1], [102, 1.1], [110, 1.3], [110, 1.3], [121, 1.9], [121, 1.9], [133, 1.4], [133, 1.4], [143, 1.9], [143, 1.9], [172, 1.72], [172, 1.72], [191, 1.68], [191, 1.68], [206, 1.83], [206, 1.83], [230, 1.8], [230, 1.8], [232, 1.74], [232, 1.74], [243, 1.97], [243, 1.97], [258, 1.71], [258, 1.71]]}]}, "measured": ["Measured: volume 15.59 Å³/atom (diffraction)."], "structure": {"cell": {"a": 4.007, "b": 9.518, "c": 6.415}, "sites": [["Sc", "4c", 0, 0.0749, 0.25], ["Ni", "4c", 0, 0.7931, 0.25], ["Ga", "8f", 0, 0.3619, 0.0504]], "relaxed_in": "r²SCAN", "starting_structure": "a measured one from the Crystallography Open Database"}, "ground_state": {"method": "r²SCAN", "program": "dft", "energy_above_hull_meV_per_atom": 0, "magnetic_order": "none"}, "notes_on_the_results": {"notes": ["The wavevectors were chosen by the learned potentials PET-OMAD and PET-MAD, which give 12.8 and 14.2 × 10⁻⁶/K for the mean coefficient at 300 K, on structures that the potentials relaxed and DFT didn't. In our tests such a set typically missed a denser one's mean coefficient by 1%, and one time in ten by 4%, and an axis by three times as much.", "By 1300 K its length along an axis has changed by over 1.7%, beyond which this first-order theory isn't trusted. At face value, and if the crystal stays solid, its mean coefficient is 13.3 × 10⁻⁶/K at 1300 K, which isn't counted as a result.", "No mode at these wavevectors has a negative Grüneisen parameter.", "In DFT the crystal has no imaginary mode at the wavevectors that were calculated for these numbers, near the volume that zero-point motion gives it. The electrons are smeared by 0.25 eV, which can hide an instability that comes from states near the Fermi level. The crystal is stable throughout the zone in the learned potentials PET-OMAD, PET-MAD and PET-OMat, on structures that the potentials relaxed and DFT didn't.", "A separate calculation of its harmonic spectrum, by frozen waves, found no imaginary mode at its own wavevectors."]}, "run_times": {"this_property": ["The learned potential PET-OMAD, relaxation, and quasi-harmonic phonons in supercells (8-atom unit cell): 1.9 min on 4 vCPUs (AMD EPYC).", "The learned potential PET-MAD, relaxation, and quasi-harmonic phonons in supercells (8-atom unit cell): 72 s on 4 vCPUs (AMD EPYC).", "The learned potential PET-OMat, relaxation, and quasi-harmonic phonons in supercells (8-atom unit cell): 1.9 min on 4 vCPUs (AMD EPYC).", "r²SCAN single point, 24 runs (8 atoms, 800 k-points): 21 to 41 s each on 4 vCPUs (AMD EPYC), summing to 12 min.", "r²SCAN single point, 60 runs (16 atoms): from 14 s to 37 s (both of those: 128 k-points) on 16 vCPUs (AMD EPYC), summing to 21 min.", "Together these used 6.8 vCPU-hours."]}}